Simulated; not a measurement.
{"series": "A molecule breaks one of a surface atom's bonds (the etchant: HBr; the proton's relay: none; the surface: Si(100)-(2×1), with one Br on each dimer atom; the site: 1; the atom's end groups at first: Br; the kind of bond: one to the solid; the earlier steps' gas: Br₂)", "what_changes": "the number of earlier steps on that atom, and where an atom has unlike bonds the one that breaks", "about": "These values are gathered from the members' own records, and the series may have further members that aren't given here. A pair of members is compared in the methods that have both. The methods disagree on it if two put it in opposite orders, each by more than any stated margin, and it's otherwise too close to tell if one is within that margin. Signs are counted likewise. A percentage is null where the mean size is within the margin. Agreement between methods doesn't show that they're right.", "quantities": [{"quantity": "the barrier from the lowest earlier minimum on the surface to the saddle, in eV"}, {"quantity": "the largest rise on the whole way from the reactants to the products, any desorption included, in eV"}, {"quantity": "the saddle's energy from the gas, in eV"}, {"quantity": "the adsorption energy, in eV", "methods_and_checks": ["Plane-wave PAW DFT on slabs in the DFT code, with no zero-point terms. A learned potential proposed the structures, r²SCAN+rVV10 converged them, and any other method is a single point on those. Where 17 saddles from the same search were set against experiments, mostly for small molecules on silicon and metals, r²SCAN+rVV10's energy from the gas was off by 0.38 eV on average (70% of their mean size), and too low in 16. Against seven measured activation energies of eliminations from silanes, halodisilanes and germanes in the gas, r²SCAN+rVV10 with zero-point terms was off by 0.18 eV on average (8%), and missed our mark on the changes between like reactions (0.28 eV off, or about 100% of their mean size). On those molecules ωB97M-V (7%) and CCSD(T) (5%) met our marks. The highest step of one atom's removal didn't predict the measured activation energies of eight whole etches of Si and SiO₂, and missed our mark. Three of those, all by halogens or their atoms, had a stage for which no path to a stable product was found, and the other five were off by 0.8 eV on average (about 80%). RPBE has no dispersion term, so can put a state that dispersion binds, as it does a large adsorbed molecule, far too high. The methods' agreement is therefore also counted without it."], "agreement": {"margin": 0.03, "all methods but RPBE": {"on_each_pair's_order": {"agree": 0, "disagree": 0, "too_close_to_tell": 3}}, "all methods": {"on_each_pair's_order": {"agree": 0, "disagree": 0, "too_close_to_tell": 3}}, "HSE06-D3(BJ) against r²SCAN+rVV10": {"on_each_pair's_order": {"agree": 0, "disagree": 0, "too_close_to_tell": 3}, "mean_difference": -0.0233, "mean_absolute_difference_as_percent_of_the_mean_size": 11.3}, "rev-vdW-DF2 against r²SCAN+rVV10": {"on_each_pair's_order": {"agree": 0, "disagree": 0, "too_close_to_tell": 3}, "mean_difference": 0.0333, "mean_absolute_difference_as_percent_of_the_mean_size": 16.1}, "ωB97M-V against r²SCAN+rVV10": {"on_each_pair's_order": {"agree": 0, "disagree": 0, "too_close_to_tell": 3}, "mean_difference": 0.0, "mean_absolute_difference_as_percent_of_the_mean_size": 3.2}, "RPBE against r²SCAN+rVV10": {"on_each_pair's_order": {"agree": 0, "disagree": 0, "too_close_to_tell": 3}, "mean_difference": 0.287, "mean_absolute_difference_as_percent_of_the_mean_size": 138.7}}}, {"quantity": "the reaction energy, in eV", "methods_and_checks": ["Plane-wave PAW DFT on slabs in the DFT code, with no zero-point terms. A learned potential proposed the structures, r²SCAN+rVV10 converged them, and any other method is a single point on those. Where 17 saddles from the same search were set against experiments, mostly for small molecules on silicon and metals, r²SCAN+rVV10's energy from the gas was off by 0.38 eV on average (70% of their mean size), and too low in 16. Against seven measured activation energies of eliminations from silanes, halodisilanes and germanes in the gas, r²SCAN+rVV10 with zero-point terms was off by 0.18 eV on average (8%), and missed our mark on the changes between like reactions (0.28 eV off, or about 100% of their mean size). On those molecules ωB97M-V (7%) and CCSD(T) (5%) met our marks. The highest step of one atom's removal didn't predict the measured activation energies of eight whole etches of Si and SiO₂, and missed our mark. Three of those, all by halogens or their atoms, had a stage for which no path to a stable product was found, and the other five were off by 0.8 eV on average (about 80%). RPBE has no dispersion term, so can put a state that dispersion binds, as it does a large adsorbed molecule, far too high. The methods' agreement is therefore also counted without it."], "agreement": {"margin": 0.03, "all methods but RPBE": {"on_each_pair's_order": {"agree": 3, "disagree": 0}}, "all methods": {"on_each_pair's_order": {"agree": 3, "disagree": 0}}, "HSE06-D3(BJ) against r²SCAN+rVV10": {"on_each_pair's_order": {"agree": 3, "disagree": 0}, "mean_difference": -0.0667, "mean_absolute_difference_as_percent_of_the_mean_size": 16.5}, "rev-vdW-DF2 against r²SCAN+rVV10": {"on_each_pair's_order": {"agree": 3, "disagree": 0}, "mean_difference": 0.0667, "mean_absolute_difference_as_percent_of_the_mean_size": 16.5}, "ωB97M-V against r²SCAN+rVV10": {"on_each_pair's_order": {"agree": 3, "disagree": 0}, "mean_difference": -0.21, "mean_absolute_difference_as_percent_of_the_mean_size": 52.1}, "RPBE against r²SCAN+rVV10": {"on_each_pair's_order": {"agree": 3, "disagree": 0}, "mean_difference": 1.01, "mean_absolute_difference_as_percent_of_the_mean_size": 251.2}}}]}